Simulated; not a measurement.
{"formula": "Rb3Nd2AcS6", "space_group": "C2/m", "property": "relaxed structure and formation energy", "method": {"name": "r²SCAN+rVV10", "program": "our DFT code", "known_error": "On compounds with a large volume per atom in our tests, it missed measured formation enthalpies by 0.06 eV per atom and volumes by 1.7% on average."}, "notes": ["A learned potential took the relaxation's first steps, and DFT finished it. No distortion of lower symmetry was looked for, except any that an order of spins or orbitals brings, so the crystal may be unstable against one.", "The hull is built from a list of measured and predicted phases of these elements, in the same method. Most of those were relaxed by a learned potential and then loosely by DFT, which in a few left the potential's cell as it was.", "A label such as Rb1 counts that element's sites, in the structure's order.", "The formation energy is relative to bcc Rb, double hcp Nd, fcc Ac and orthorhombic S₈.", "Our list of phases has no other structure of this formula, so none was compared.", "Nd is calculated as trivalent, with its 4f electrons held in the core, so their moment and levels are left out. Its PAW file is pslibrary's, regenerated with an added f projector that was set by agreement with VASP.", "Holding 4f in the core leaves false steps in formation energy from one lanthanide to the next. The energy above the hull mostly cancels these steps. A frozen 4f shell overstates the lanthanides' contraction. In our r²SCAN tests against measured cells, insulators' volumes were typically 2% too large with Pr or Nd and 1 to 2% too small with Dy to Tm, against 0.5% too large with Y, La or Lu.", "Actinium has no stable isotope, so this crystal is radioactive.", "The gap in r²SCAN+rVV10 is usually too narrow, but the 4f levels that are left out, above all Pr's and Tb's, can really lie inside a wide gap, and make the real one narrower still."], "structure": {"cell": {"a": 7.403, "b": 12.823, "c": 8.02, "beta": 107.94}, "sites": [["Rb", "2a", 0, 0, 0], ["Rb", "4g", 0, 0.3344, 0], ["Nd", "4h", 0, 0.1668, 0.5], ["Ac", "2d", 0, 0.5, 0.5], ["S", "4i", 0.2227, 0, 0.7021], ["S", "8j", 0.2399, 0.3276, 0.7022]], "relaxed_in": "r²SCAN+rVV10", "before_relaxation": {"source": "a calculated one from the Alexandria database", "space_group": "C2/m", "cell": {"a": 7.459, "b": 12.918, "c": 8.117, "beta": 107.86}, "sites": [["Rb", "2a", 0, 0, 0], ["Rb", "4g", 0, 0.3336, 0], ["Nd", "4h", 0, 0.1667, 0.5], ["Ac", "2d", 0, 0.5, 0.5], ["S", "4i", 0.222, 0, 0.6991], ["S", "8j", 0.2385, 0.3278, 0.6989]]}}, "values": {"formation_energy_eV_per_atom": -2.145, "energy_above_hull_meV_per_atom": 5, "band_gap_eV": 2.74, "gap_is_direct": false, "least_direct_gap_eV": 2.94, "density_g_per_cm3": 4.42, "volume_Å3_per_atom": 30.18, "magnetic_order_without_4f_moments": "none", "dimensions_of_bonding": 3, "is_polar": false, "nearest_neighbours_Å": {"Nd–S": 2.87, "Ac–S": 2.98, "Rb–S": 3.29}, "neighbours": {"Rb1": "6 S (2 at 3.29 and 4 at 3.39 Å) [RbS₆ octahedron, angles 78 to 102°]", "Rb2": "6 S (2 at 3.30, 2 at 3.38 and 2 at 3.39 Å) [RbS₆ octahedron, angles 78 to 102°]", "Nd": "6 S (2 at 2.87 and 4 at 2.88 Å) [NdS₆ octahedron, angles 84 to 94°]", "Ac": "6 S at 2.98 Å [AcS₆ octahedron, angles 84 to 96°]", "S1": "2 Nd at 2.88 Å, 1 Ac at 2.98 Å and 3 Rb (1 at 3.29 and 2 at 3.38 Å)", "S2": "2 Nd at 2.87 and 2.88 Å, 1 Ac at 2.98 Å and 3 Rb (1 at 3.30 and 2 at 3.39 Å)"}, "lowest_mixture_of_other_formulas": [{"formula": "RbNdS2", "space_group": "R-3m", "share_of_atoms": 0.667, "formation_energy_eV_per_atom": -2.133, "structure_is_from": "the Materials Project"}, {"formula": "RbAcS2", "space_group": "R-3m", "share_of_atoms": 0.333, "formation_energy_eV_per_atom": -2.184, "structure_is_by_analogy": true}], "energy_above_that_mixture_meV_per_atom": 5}, "notes_on_the_results": {"notes": ["Through its 6 S, Nd shares edges with 3 Nd and 3 Ac. Through its 6 S, Ac shares edges with 6 Nd. That count leaves out Rb.", "No moments survive from a start with parallel spins.", "The band gap is indirect, from Γ to the zone-boundary point k = (0, 1, 0). The least direct gap lies at the zone-boundary point k = (0, 1, 0). Here k is in the reciprocal axes of the conventional cell.", "A further run with spin–orbit coupling gave no result, since in it the electrons did not reach self-consistency."]}, "run_times": {"relaxation_and_ground_state": ["The learned potential PET-OMat, first guess at the structure, which DFT may not use (12 atoms): 11 s on 4 vCPUs (AMD EPYC).", "Our DFT code, r²SCAN+rVV10 single point (12 atoms, 3×3×3 k-mesh, spin-polarised): 61 s on 4 vCPUs (Intel Xeon).", "Our DFT code, r²SCAN+rVV10 single point (12 atoms, 108 k-points): 12 s on 16 vCPUs (Intel Xeon).", "Our DFT code, r²SCAN+rVV10 relaxation (12 atoms, 3×3×3 k-mesh, 6 steps): 24 s on 16 vCPUs (AMD EPYC).", "Our DFT code, r²SCAN+rVV10 single point with band energies, 3 runs (12 atoms, 3×3×3 k-mesh): from 7 s (bands at 77 k-points) to 13 s (bands at 36 k-points) on 16 vCPUs, summing to 27 s."]}}